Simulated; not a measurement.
{"formula": "ZrPTe", "space_group": "Immm", "property": "relaxed structure and formation energy", "method": {"name": "r²SCAN", "program": "dft", "known_error": "On compounds other than oxides and halides in our tests, it missed measured formation enthalpies by 0.06 eV per atom and volumes by 1.6% on average. Its competing phases and elements may have used any of our builds. Put on one zero, their energies agreed within 0.13 meV per atom in nine of ten, but about one magnetic run in fifty ended in another state."}, "notes": ["A learned potential took the relaxation's first steps, and DFT finished it. No distortion of lower symmetry was looked for, except any that an order of spins or orbitals brings, so the crystal may be unstable against one.", "The values with spin–orbit coupling rest on a further run, with no atom moved. All the others leave it out.", "The hull is built from a list of measured and predicted phases of these elements, in the same method. Most of those were relaxed by a learned potential and then loosely by DFT, which in a few left the potential's cell as it was.", "In our tests the cohesive energies of 22 transition metals missed by 0.4 eV per atom on average, and a compound carries its elements' errors in proportion.", "Our list of phases has no other structure of this formula, so none was compared."], "caution": "Some of these results are doubtful; see the notes after them.", "structure": {"cell": {"a": 3.687, "b": 5.722, "c": 13.287}, "sites": [["Zr", "4i", 0, 0, 0.3772], ["P", "4g", 0, 0.3063, 0], ["Te", "4j", 0.5, 0, 0.2013]], "relaxed_in": "r²SCAN", "before_relaxation": {"source": "a calculated one from the Alexandria database", "space_group": "Immm", "cell": {"a": 3.68, "b": 5.695, "c": 13.378}, "sites": [["Zr", "4i", 0, 0, 0.3778], ["P", "4g", 0, 0.3033, 0], ["Te", "4j", 0.5, 0, 0.2015]]}}, "values": {"formation_energy_eV_per_atom": -1.063, "energy_above_hull_meV_per_atom": 19, "cohesive_energy_eV_per_atom": 4.85, "band_gap_eV": 0.0, "states_at_fermi_level_per_eV_per_atom": 0.08, "unenhanced_sommerfeld_coefficient_mJ_per_K2_per_mol_of_atoms": 0.18, "density_g_per_cm3": 5.92, "volume_Å3_per_atom": 23.36, "magnetic_order": "none", "formation_energy_with_spin_orbit_eV_per_atom": -1.062, "band_gap_with_spin_orbit_eV": 0.0, "states_at_fermi_level_with_spin_orbit_per_eV_per_atom": 0.06, "dimensions_of_bonding": 3, "is_polar": false, "nearest_neighbours_Å": {"P–P": 2.22, "Zr–P": 2.7, "Zr–Te": 2.98}, "neighbours": {"Zr": "4 P at 2.70 Å, 4 Te (2 at 2.98 and 2 at 3.05 Å) and 1 Zr at 3.26 Å", "P": "1 P at 2.22 Å and 4 Zr at 2.70 Å", "Te": "4 Zr (2 at 2.98 and 2 at 3.05 Å)"}, "lowest_mixture_of_other_formulas": [{"formula": "Zr2PTe2", "space_group": "R-3m", "share_of_atoms": 0.455, "formation_energy_eV_per_atom": -1.281, "structure_is_from": "the Materials Project"}, {"formula": "ZrP2", "space_group": "Pnma", "share_of_atoms": 0.364, "formation_energy_eV_per_atom": -1.085, "structure_is_from": "the Materials Project"}, {"formula": "ZrTe5", "space_group": "Cmcm", "share_of_atoms": 0.182, "formation_energy_eV_per_atom": -0.583, "structure_is_from": "the Materials Project"}], "energy_above_that_mixture_meV_per_atom": 19}, "notes_on_the_results": {"notes": ["The states at the Fermi level are averaged over about 0.1 eV. Its bands overlap so little that this average may be what gives it most of them, so they and the Sommerfeld coefficient are only rough.", "Through its 4 P and 4 Te, Zr shares faces with 3 Zr, edges with 6 Zr, and corners with 2 Zr.", "The formation energy is relative to ω-Zr (lower in r²SCAN than its usual form), black P (measured enthalpies usually start from red P or else from white P, which lies higher) and trigonal Te.", "No lower state came from starting with parallel spins.", "It has no gap, as the valence and conduction bands overlap, by at least 0.17 eV.", "With spin–orbit coupling it has no gap, as the valence and conduction bands overlap by at least 0.04 eV. Without it there is none, as they overlap by at least 0.17 eV. The two overlaps come from different k-points, so a change in them needn't all be the coupling's.", "Its bands, in r²SCAN, touch or overlap only slightly, and that functional can close a real gap."]}, "run_times": {"relaxation_and_ground_state": ["The learned potential PET-MAD, first guess at the structure, which DFT may not use (6 atoms): 11 s on 4 vCPUs (AMD EPYC).", "r²SCAN single point, 5 runs (6 atoms): from 6 s (240 k-points, light settings) to 18 s (800 k-points) on 4 vCPUs (AMD EPYC), summing to 52 s.", "r²SCAN relaxation (6 atoms, 320 k-points, 5 steps): 10 s on 16 vCPUs (AMD EPYC).", "r²SCAN single point with band energies, 2 runs (6 atoms, 432 k-points): 9 s (bands at 258 k-points) and 16 s (bands at 917 k-points) on 16 vCPUs (AMD EPYC).", "r²SCAN single point with band energies, 2 runs (6 atoms, 432 k-points): 11 s (bands at 11 k-points) and 16 s (bands at 25 k-points) on 4 vCPUs (AMD EPYC).", "r²SCAN single point with density of states (6 atoms, 135 k-points, 1,080-point k-mesh for the density of states): 14 s on 4 vCPUs (AMD EPYC).", "r²SCAN+SOC single point with density of states (6 atoms, 135 k-points, 1,080-point k-mesh for the density of states): 35 s on 16 vCPUs (AMD EPYC).", "r²SCAN+SOC single point with band energies (6 atoms, 135 k-points, bands at 11 k-points): 14 s on 4 vCPUs (AMD EPYC).", "Together these used 27 vCPU-minutes."]}}